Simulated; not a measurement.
{"formula": "LaAmS3", "space_group": "Pnma", "property": "magnetic ground state among collinear orders", "method": {"name": "r²SCAN", "program": "dft", "known_error": "On compounds of Ce, Yb and the actinides in our tests, it told rightly whether a magnet has a net moment or is an antiferromagnet in 29 of 41, and gave moments to 30 of 43 that have no magnetic order."}, "notes": ["The moments are spins alone, and a site's is that within a sphere whose radius is about 0.4 of its atom's shortest bond.", "A label such as S1 counts that element's sites, in the structure's order.", "The values with spin–orbit coupling rest on a further run, with no atom moved and the spins started along c. All the others leave it out.", "The polarisation is averaged over about 0.1 eV.", "Nearly all the compounds of Am from which the hull is built are copies of like elements' compounds, so a missing competing phase is likelier than usual.", "A partly filled 5f shell has several states in r²SCAN, and a calculation can end in one that is up to 0.1 eV per atom above the lowest, with another gap and another ranking of the magnetic orders. In our tests against measurement, r²SCAN bound trivalent americium too weakly, by about 0.8 eV for each Am atom, and tetravalent by 0.4. So it can make americium divalent where it really isn't.", "The moments on americium are the spins alone, without the orbital moment. In trivalent americium, the usual kind, the orbital moment cancels the spin, so americium may really have no moment.", "r²SCAN can give a metal moments that are too large, or that the real one lacks, and can choose the wrong order."], "caution": "Some of these results are doubtful; see the notes after them.", "values": {"magnetic_order": "ferromagnetic", "kind_of_order_is_decided_in_this_method": false, "net_moment_μB_per_formula_unit": 6.0, "magnetisation_T": 0.58, "site_moments_μB": {"Am": 5.88, "S1": -0.11, "S2": -0.04, "S3": -0.09}, "spin_polarisation_at_fermi_level_percent": 100, "whole_band_gap_of_the_insulating_spin_eV": 1.48, "with_spin_orbit": {"sizes_of_spin_moments_μB": {"Am": 5.66}, "net_spin_moment_μB_per_formula_unit": 5.84}, "without_it_on_the_same_k_points": {"sizes_of_spin_moments_μB": {"Am": 5.88}, "net_spin_moment_μB_per_formula_unit": 6.0}, "list_of_orders": [{"order": "parallel spins", "energy_meV_per_magnetic_atom": 0}, {"order": "spins opposed in none of the Am–Am pairs at 4.11 Å, none at 4.19 Å, none at 4.77 Å and all at 7.49 Å", "energy_meV_per_magnetic_atom": 3.5}, {"order": "spins opposed in none of the Am–Am pairs at 4.11 Å, none at 4.19 Å, all at 4.77 Å and half at 7.49 Å", "energy_meV_per_magnetic_atom": 9.7}, {"order": "spins opposed in none of the Am–Am pairs at 4.11 Å, half at 4.19 Å, half at 4.77 Å and half at 7.49 Å", "energy_meV_per_magnetic_atom": 16.6}, {"order": "spins opposed in all of the Am–Am pairs at 4.11 Å, half at 4.19 Å, half at 4.77 Å and half at 7.49 Å", "energy_meV_per_magnetic_atom": 27}]}, "structure": {"cell": {"a": 7.512, "b": 4.108, "c": 15.592}, "sites": [["La", "4c", 0.1381, 0.25, 0.2019], ["Am", "4c", 0.2727, 0.25, 0.958], ["S", "4c", 0.0107, 0.25, 0.3927], ["S", "4c", 0.1537, 0.25, 0.7836], ["S", "4c", 0.3721, 0.25, 0.5625]], "relaxed_in": "r²SCAN", "starting_structure": "a guess, made by putting other elements into another crystal's structure, with its cell estimated from like compounds, by learned potentials and a fit to DFT's volumes"}, "ground_state": {"method": "r²SCAN", "program": "dft", "energy_above_hull_meV_per_atom": 15}, "notes_on_the_results": {"notes": ["By their coarse meshes of k-points, the list's energies can be several meV off.", "The magnetic order is undecided, since the lowest states are too close to rank with confidence. One of them has opposed spins and no net moment, and the values are for another.", "This is the lowest state found from 12 collinear starts. The list's distances and energies, per Am, are from rougher runs with fewer k-points, on the structure relaxed from parallel spins. With the full k-points, and relaxed only where that promised a gain, the best other state lies 3.7 meV per Am higher. The list leaves out further states, from +17.1 up.", "It is a half-metal, with its gap in the minority spin. r²SCAN puts the filled 5f levels of americium too high and the empty ones too low, which can close a gap, and then makes its magnetic order and spin polarisation unreliable."]}}